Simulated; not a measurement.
{"formula": "Fe2As3", "space_group": "R-3c", "property": "magnetocrystalline anisotropy and orbital moments", "method": {"name": "r²SCAN with spin–orbit coupling, in the projected form, by second variation, summed by tetrahedra, without the spins' canting", "program": "dft", "known_error": "On 20 ferromagnetic metals in our tests, given their measured structures and orders, it had the measured easy direction for 16 and the anisotropy constant within a factor of two for 10, but another order can reverse its sign. r²SCAN has no unique form for spins that can tilt. On 60 random magnets with small cells, in the DFT code but with smearing, older PAW data and coarser k-meshes, the spin–orbit part in its multicollinear form, which we trust less, differed from the projected form's by a median of 21%, and had the other sign for 6."}, "notes": ["In the calculated order, spins are opposed in all of the Fe–Fe pairs at 2.64 Å and in none at 3.45 Å. The real crystal's pattern can be another.", "The anisotropy is for 0 K, and includes the dipolar energy. We haven't tested the orbital moments against measurements.", "The remaining notes are on the crystal's structure and ground state.", "r²SCAN puts the magnetic metals Cr, Fe and Co too low in energy beside many of their compounds, so one that has been made can seem unstable, most of all where that element is among its competing phases.", "r²SCAN can give a metal moments that are too large, or that the real one lacks, and can choose the wrong order."], "values": {"anisotropy_constant_MJ_per_m3": -0.75, "anisotropy_energy_meV_per_magnetic_atom": -0.19, "easy_plane_at_right_angles_to": "c", "direction_is_clear_of_the_k_point_error": true, "orbital_moments_μB": {"spins along c": {"Fe": 0.046}, "spins along a": {"Fe": 0.052}}}, "structure": {"cell": {"a": 5.979, "c": 15.41}, "sites": [["Fe", "12c", 0, 0, 0.1644], ["As", "18e", 0.3426, 0, 0.25]], "relaxed_in": "r²SCAN", "starting_structure": "a guess, made by putting other elements into a known structure and scaling its cell"}, "ground_state": {"method": "r²SCAN", "program": "dft", "energy_above_hull_meV_per_atom": 110, "magnetic_order": "antiferromagnetic"}, "notes_on_the_results": {"notes": ["Spin–orbit coupling is added to the collinear state by second variation. In r²SCAN the spin moments within atomic spheres are Fe ±1.75 μB.", "The spins lie in the plane at right angles to c. Along c they cost 0.187 meV per magnetic atom more, so K = −0.75 MJ/m³, to within about 0.01 from the k-points and how they are summed.", "In meV per magnetic atom, the energy along a less that along c is made of −0.167 from spin–orbit coupling in second variation with smearing, +0.000 from removing the smearing and −0.021 from the dipolar fields between the atoms (without a sample's shape). Half the change in each element's spin–orbit energy is Fe −0.166, As +0.011. That splits what two elements cause together equally between them, and would add up to the first part if second order were exact.", "Orbital moments are means over a site's atoms, projected on orthogonalised (Löwdin) atomic orbitals, in second variation, and positive where parallel to the atom's spin.", "The dipolar part is summed over the spin density of the run without spin–orbit coupling. It leaves out each atom's field on itself, taking an atom to be all the points that lie nearest to it. With touching spheres as the atoms, it would be −0.020 meV per magnetic atom, in place of −0.021.", "In its projected form, r²SCAN sees the spin density only along the direction that is being tested, so a tilt of the spins away from that direction has no exchange field. Symmetry lets the spins cant when they lie along some of these directions. The projected form leaves out the energy of that canting, which can exceed the whole anisotropy, and reverse its sign.", "The finest k-mesh has 2,560 points. The directions' energies are summed on it by tetrahedra, which have no smearing but converge more slowly with the k-mesh. The density, the spin and orbital moments and the elements' shares have a Gaussian smearing of 0.1 eV. The PAW data and the cutoff, of 561 eV, are the defaults of the DFT code."]}, "run_times": {"this_property": ["r²SCAN single point (10 atoms, 320 k-points, spin-polarised): 57 s on 4 vCPUs (Intel Xeon).", "NumPy and SciPy, dipolar sum over the spin density: 8 s on 4 vCPUs (Intel Xeon).", "r²SCAN single point with force-theorem magnetic anisotropy, continued from the converged state (10 atoms, 320 k-points, 2,560-point k-mesh for the non-self-consistent bands, spin-polarised): 9.4 min on 4 vCPUs (Intel Xeon).", "Together these used 42 vCPU-minutes."]}}